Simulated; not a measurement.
{"property": "XPS core-level shifts at a defect", "host": "bixbyite In₂O₃", "formula": "In2O3", "space_group": "Ia-3", "defect": "Ga on a site of In next to Zr on a site of In", "symbol": "Ga_In–Zr_In(+1)", "charge": 1, "series": ["Core-level shifts of Ga in bixbyite In₂O₃", "Core-level shifts of Zr in bixbyite In₂O₃", "Core-level shifts of the host's atoms around a guest on a site of In next to Zr on a site of In in bixbyite In₂O₃"], "method": "Every value is calculated by DFT, and not measured, in the plane-wave PAW program VASP 6.6.1. The cell has 160 sites, on a lattice from r²SCAN in our DFT code, with one mean-value k-point, a cutoff of 410 eV, a finer grid for the density than usual and the PAW files Ga_d_GW, In_d, O and Zr_sv. The start is the lowest state of this charge in an earlier search of many sites, shapes and spins, in r²SCAN and HSE06. Its relaxation is in the meta-GGA r²SCAN, as a closed shell. That state's bonds, charges and core levels are used to choose at most three atoms, within 5.5 Å of the defect. On that structure, r²SCAN, the screened hybrid HSE06 and the GGA PBEsol give each one's binding energy as the difference of two total energies (ΔSCF), without and with a whole core hole. Its electron leaves the cell, the valence electrons relax, and the atoms and the other core electrons are held. The hole has no spin, and there is no spin–orbit coupling. Such an energy holds a constant of the PAW file, so only its shift is given, from a reference in the same supercell. Our own code aligns each cell with the perfect one by its far atoms' core levels, and takes out the potential of a charged defect's images, as Kumagai and Oba's point charges (Phys. Rev. B 89, 195205) in the crystal's calculated static permittivity. Bader charges are from critic2, with the smooth valence density summed in the whole density's basins, so they can differ from all-electron ones. The warm-ups start from neutral atoms' density, which in a charged cell draws a harmless warning from VASP's mixer (BRMIX).", "definitions": "A positive shift is to a higher binding energy. It's that between two peaks of one sample, with one Fermi level, in the limit of few defects. A defect that moves the Fermi level also moves all the peaks together, which isn't counted. A charged defect's own potential is counted, with no screening by free carriers or by a nearby defect of the other sign. The initial-state part is from the Kohn–Sham core level in the ground state, and the screening part is the rest, which is negative where the electrons screen the hole better than at the reference. The final state is the one that an SCF with a closed shell reached, and there are no satellites, widths or intensities. Few atoms lie beside a dilute defect, so a shift doesn't show that its peak could be seen. A small v is a vacancy.", "lab_check": "This method missed its lab check, whose mark was a mean miss of 25%. On 36 shifts of a host's atom with one or two known bonds changed, r²SCAN's mean miss was 0.63 eV, or 56% of the measured shifts' mean size (59% in HSE06 and 52% in PBEsol). Of the 34 that were measured at 0.3 eV or more, it gave 33 the right sign and 1 almost no shift, but it gave the smaller shift of Si–H in silicon the wrong sign. All are lines of O, C, Si, Ge or As, so no metal's line was checked, and none was measured at a lone defect in a bulk crystal. They are of the same bond at a surface, at an interface or in a film, where its strain, screening and charge differ. Our shift was too large in 13 of the 14 where our defect was charged (mostly O–H), and too small in 15 of the 22 where it was neutral. On 6 shifts between two forms of a guest, mostly in heavily doped or implanted samples, r²SCAN's mean miss was 2.55 eV (89%), with every sign right. Most of that miss is from two shifts in SiO₂ between forms of opposite charge, which it made about 2.5 times too large.", "known_error": "In our tests in r²SCAN, a cell about twice as large moved 35 shifts at 16 charged defects by a mean 0.02 eV (1.5% of their mean size) and at most 0.08, and 12 shifts at 6 neutral ones by a mean 0.04 eV (6%) and at most 0.15, at a deep defect in silicon. A cutoff of 600 eV with harder PAW files for the light elements moved 20 shifts by a mean 0.01 eV (0.7%). Like atoms' core levels in the perfect cells differ by up to 0.04 eV, and mostly by under 0.01, so a shift of under 0.1 eV means little. Searching 61 defects again, with three times the random moves, found a lower state at 7 of their 183 stable charges (4%).", "lines": [{"line": "Ga 2p", "atom": "Ga1", "which": "the defect's own Ga", "neighbours_in_r²SCAN": "6 O at 2.02 to 2.11 Å", "Bader_charge_in_r²SCAN_e": 1.96, "against": "the line of Ga_In(0) in the same crystal", "shift_eV": {"r²SCAN": 0.33, "HSE06": 0.33, "PBEsol": 0.32}, "agreement_between_methods": "The three methods agree on the sign. They span 0.01 eV, or 3% of their mean size.", "parts_in_r²SCAN_eV": {"initial_state": 0.32, "screening": 0.01}, "alignment_and_images_included_in_r²SCAN_eV": 0.28, "reference_sites_in_r²SCAN": [{"neighbours": "6 O at 2.05 Å", "Bader_charge_e": 1.96}]}, {"line": "Zr 3d", "atom": "Zr2", "which": "the defect's own Zr", "neighbours_in_r²SCAN": "6 O at 2.07 to 2.20 Å", "Bader_charge_in_r²SCAN_e": 2.65, "against": "the line of Zr_In(+1) in the same crystal", "shift_eV": {"r²SCAN": -0.02, "HSE06": -0.02, "PBEsol": -0.02}, "agreement_between_methods": "The three methods agree that it's within 0.1 eV of zero. They span 0.00 eV.", "parts_in_r²SCAN_eV": {"initial_state": 0.0, "screening": -0.02}, "alignment_and_images_included_in_r²SCAN_eV": -0.08, "reference_sites_in_r²SCAN": [{"neighbours": "6 O at 2.07 to 2.19 Å", "Bader_charge_e": 2.65}]}, {"line": "O 1s", "atom": "O9", "which": "the O whose bonds the defect changes most, or one of several such, which is on or near a site of its own, 2.1 Å from the nearest part of the defect", "neighbours_in_r²SCAN": "1 Zr at 2.08 Å, 1 Ga at 2.11 Å and 2 In at 2.29 Å", "Bader_charge_in_r²SCAN_e": -1.32, "against": "the line of O in the perfect crystal", "shift_eV": {"r²SCAN": 0.39, "HSE06": 0.4, "PBEsol": 0.37}, "agreement_between_methods": "The three methods agree on the sign. They span 0.03 eV, or 8% of their mean size.", "parts_in_r²SCAN_eV": {"initial_state": 0.36, "screening": 0.03}, "alignment_and_images_included_in_r²SCAN_eV": 0.22, "reference_sites_in_r²SCAN": [{"neighbours": "4 In at 2.13 to 2.23 Å", "Bader_charge_e": -1.29}]}], "structure_in_r²SCAN": {"shape": "One Ga lies on a 6-fold site of In, with 6 O at 2.02 to 2.11 Å. One Zr lies on a 6-fold site of In, with 6 O at 2.07 to 2.20 Å. Those two atoms are 3.84 Å apart. The site of In that holds Ga is of kind 1 of 2, which has 6 O at 2.18 Å in the perfect crystal. The site of In that holds Zr is of kind 2 of 2, which has 6 O at 2.13 to 2.23 Å in the perfect crystal.", "largest_force_eV_per_Å": 0.03, "triplet_above_the_closed_shell_at_this_structure_and_k_point_eV": 2.35, "nearest_and_most_shifted_atoms": {"columns": "atom, x, y and z (Å from the defect's middle), Bader charge (e), and initial-state shift (eV; Ga 2p, In 3d, O 1s and Zr 3d) from its own site in the perfect crystal, or for one of the defect's own atoms from its reference", "rows": ["Ga1 1.267 1.442 -0.002 +1.96 +0.32", "Zr2 -1.266 -1.442 0.002 +2.65 +0.00", "O3 2.588 2.712 -0.858 -1.29 +0.21", "O4 0.390 2.731 1.298 -1.29 +0.27", "O5 2.519 0.559 1.335 -1.29 +0.29", "O6 -0.036 2.285 -1.324 -1.29 +0.24", "O7 2.110 0.085 -1.282 -1.29 +0.26", "O8 -2.372 0.052 -0.903 -1.32 +0.42", "O9 -0.131 0.091 0.824 -1.32 +0.36", "O10 0.223 -2.179 -1.276 -1.31 +0.52", "O11 -2.777 -2.156 1.283 -1.32 +0.48", "O12 -0.106 -2.633 1.424 -1.33 +0.38", "O13 -2.453 -2.649 -1.405 -1.32 +0.36", "In14 1.231 3.930 -2.152 +1.93 +0.23", "In15 3.412 1.448 -2.499 +1.93 +0.22", "In16 -1.247 3.582 0.030 +1.93 +0.27", "In17 1.301 -1.072 2.180 +1.93 +0.39", "In18 1.267 -3.664 0.021 +1.95 +0.45", "In19 -3.838 -3.667 -0.003 +1.94 +0.41", "O20 0.288 0.005 3.694 -1.28 +0.39", "O21 2.666 -2.286 0.965 -1.28 +0.40"]}, "references": {"Ga_In(0)": "One Ga lies on a 6-fold site of In, with 6 O at 2.05 Å. The site of In that holds Ga is of kind 1 of 2, which has 6 O at 2.18 Å in the perfect crystal.", "Zr_In(+1)": "One Zr lies on a 6-fold site of In, with 6 O at 2.07 to 2.19 Å. The site of In that holds Zr is of kind 2 of 2, which has 6 O at 2.13 to 2.23 Å in the perfect crystal."}, "primitive_cell_Å": ["5.0785 5.0785 5.0785", "5.0785 -5.0785 -5.0785", "-5.0785 5.0785 -5.0785"], "supercell_matrix": [[-1, 1, 0], [-1, -1, -2], [-1, -2, -1]], "nearest_image_Å": 14.4}, "run_times": ["r²SCAN relaxation in VASP, with core levels and a triplet's single point, 3 runs (160 atoms): 952 to 1,233 s each on 16 vCPUs (AMD EPYC, Intel Xeon).", "r²SCAN relaxation of the perfect cell in VASP, with core levels (160 atoms): 517 s on 16 vCPUs (AMD EPYC).", "r²SCAN single point in VASP, and its Bader charges in critic2, 4 runs (160 atoms): 512 to 1,088 s each on 16 vCPUs (AMD EPYC, Intel Xeon).", "r²SCAN single points without a core hole and with each, in VASP, from a semilocal warm-up, 4 runs (160 atoms): 1,145 to 3,086 s each on 16 vCPUs (AMD EPYC, Intel Xeon).", "HSE06 single point without a core hole, in VASP, from a semilocal warm-up, 4 runs (160 atoms): 1,866 to 3,550 s each on 16 vCPUs (AMD EPYC).", "HSE06 single point with a core hole, in VASP, from a semilocal warm-up, 6 runs (160 atoms): 1,771 to 3,185 s each on 16 vCPUs (AMD EPYC, Intel Xeon).", "PBEsol single points without a core hole and with each, in VASP, from a semilocal warm-up, 4 runs (160 atoms): 456 to 1,480 s each on 16 vCPUs (AMD EPYC, Intel Xeon).", "PBEsol single point without a core hole, in VASP, from a semilocal warm-up (160 atoms): 293 s on 16 vCPUs (Intel Xeon)."]}